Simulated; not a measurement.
{"formula": "ZnSb2", "space_group": "P2_1/c", "property": "electric field gradients and quadrupole couplings", "method": {"name": "r²SCAN+rVV10", "program": "dft", "known_error": "In our tests on 74 crystals, 83 quadrupole couplings of various elements lay typically 10% from the measured ones, and within 25% four times in five, though small ones can be far off."}, "notes": ["The gradients are for atoms at rest. Vzz is the tensor's principal value of largest size. A coupling is the size of eQVzz/h, for the isotope's tabulated quadrupole moment Q (Stone, IAEA, INDC(NDS)-0833, 2021). A site's number counts its element's sites in the structure's order.", "Spin–orbit coupling is left out, which can move the gradients at and beside Sb. In our tests it moved some heavy elements' by next to nothing, and Bi's in Bi₂Se₃ by over half.", "The remaining notes are on the crystal's structure and ground state.", "Without spin–orbit coupling, a narrow gap in r²SCAN+rVV10 of a compound of Sb, Te, Hg or Tl can be too wide as well as too narrow."], "structure": {"cell": {"a": 10.102, "b": 8.443, "c": 8.788, "beta": 102.55}, "sites": [["Zn", "4e", 0.0888, 0.2488, 0.397], ["Zn", "4e", 0.3857, 0.5993, 0.7217], ["Sb", "4e", 0.0509, 0.7461, 0.3879], ["Sb", "4e", 0.241, 0.5065, 0.9247], ["Sb", "4e", 0.2441, 0.5024, 0.4458], ["Sb", "4e", 0.398, 0.5849, 0.2235]], "relaxed_in": "r²SCAN+rVV10", "starting_structure": "a guess, made by putting other elements into another crystal's structure, and relaxing or resizing it with learned potentials"}, "values": {"sites": {"Zn1": {"Vzz_1e21_V_per_m2": -1.58, "asymmetry": 0.47, "isotope": "67Zn", "quadrupole_coupling_size_MHz": 4.65, "highest_NQR_line_MHz": 1.34}, "Zn2": {"Vzz_1e21_V_per_m2": -0.98, "asymmetry": 0.68, "isotope": "67Zn", "quadrupole_coupling_size_MHz": 2.89, "highest_NQR_line_MHz": 0.806}, "Sb1": {"Vzz_1e21_V_per_m2": -31.9, "asymmetry": 0.53, "Vzz_axis": "along c", "isotope": "121Sb", "quadrupole_coupling_size_MHz": 418, "highest_NQR_line_MHz": 119}, "Sb2": {"Vzz_1e21_V_per_m2": -31.3, "asymmetry": 0.53, "Vzz_axis": "at 29° to its shortest bond (to Zn)", "isotope": "121Sb", "quadrupole_coupling_size_MHz": 411, "highest_NQR_line_MHz": 117}, "Sb3": {"Vzz_1e21_V_per_m2": -30.8, "asymmetry": 0.54, "Vzz_axis": "at 28° to its shortest bond (to Zn)", "isotope": "121Sb", "quadrupole_coupling_size_MHz": 405, "highest_NQR_line_MHz": 116}, "Sb4": {"Vzz_1e21_V_per_m2": -30.3, "asymmetry": 0.54, "Vzz_axis": "at 27° to its shortest bond (to Zn)", "isotope": "121Sb", "quadrupole_coupling_size_MHz": 398, "highest_NQR_line_MHz": 114}}}, "ground_state": {"method": "r²SCAN+rVV10", "program": "dft", "energy_above_hull_meV_per_atom": 0, "magnetic_order": "none"}, "notes_on_the_results": {"notes": ["By Löwdin's projections, Sb1's p orbital along the axis of Vzz holds 1.56 electrons, and the two across it 1.08 each on average; Sb2's p orbital along the axis of Vzz holds 1.55 electrons, and the two across it 1.06 each on average; Sb3's p orbital along the axis of Vzz holds 1.55 electrons, and the two across it 1.06 each on average. These counts move charge from anions to cations, so they compare only between sites with like neighbours, and to about 0.03 electron. In our tests such counts followed large changes of a gradient, but not always those of about 10%."]}, "run_times": {"this_property": ["r²SCAN+rVV10 single point with electric field gradients (24 atoms, 60 k-points): 15 s on 16 vCPUs (AMD EPYC).", "r²SCAN+rVV10 single point (24 atoms, 60 k-points): 34 s on 16 vCPUs (AMD EPYC).", "Together these used 13 vCPU-minutes."]}}